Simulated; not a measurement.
{"formula": "EuMn2O3", "space_group": "P-3m1", "property": "Bader charges", "method": {"name": "r²SCAN+U (U = 1.7 eV on Mn), with Bader's analysis of the density", "program": "our DFT code", "known_error": "In our tests on over 100 crystals, our DFT code's and VASP's mean charges of an element differed by 0.01 e in the median, and by about 0.3 e at most, in perchlorates, where our DFT code's match a calculation with all the electrons."}, "notes": ["A Bader charge is not an oxidation state: in a salt it's usually smaller, and in an alloy it also counts how the atoms share the space.", "Our own script averages the atoms' charges, and gives any maximum of the density on a bond between two like atoms of a non-metal or metalloid to those atoms.", "Electrons between the atoms, as in an electride, count as an atom's unless the density has a maximum there.", "The remaining notes are on the crystal's structure and ground state.", "r²SCAN can make the volume of a compound of divalent Eu 5% too small.", "r²SCAN+U can choose the wrong magnetic order, or give one to a crystal that really has none."], "caution": "The crystal's structure or ground state is in some doubt; see the notes after the results.", "structure": {"cell": {"a": 3.3, "c": 7.956}, "sites": [["Eu", "1a", 0, 0, 0], ["Mn", "2d", "1/3", "2/3", 0.3469], ["O", "1b", 0, 0, 0.5], ["O", "2d", "1/3", "2/3", 0.807]], "relaxed_in": "r²SCAN+U (U = 1.7 eV on Mn)", "starting_structure": "a calculated one from the Open Quantum Materials Database"}, "values": {"mean_charges_e": {"Eu": 1.48, "Mn": 1.46, "O": -1.47}, "mean_basin_volumes_Å3": {"Eu": 16.2, "Mn": 10.2, "O": 12.9}}, "ground_state": {"method": "r²SCAN+U", "program": "our DFT code", "energy_above_hull_meV_per_atom": 100, "magnetic_order": "antiferromagnetic"}, "notes_on_the_results": {"notes": ["The remaining notes are on the crystal's structure and ground state.", "Another structure of this formula, one built by analogy in space group Immm, lies 33 meV per atom below the crystal.", "The lowest calculated mixture of competing phases rests on the fitted energy of Mn, with which that metal's compounds are usually off by 0.1 eV for each of its atoms, and seldom by over 0.3. Alloys and other metal-rich compounds of Mn are left out in r²SCAN+U, and one of them might lower the mixture.", "r²SCAN puts europium's filled 4f states too high, which often closes a gap. In that functional the crystal's electrons nearly fill whole bands, so the real one may well be a semiconductor."]}, "run_times": {"this_property": ["Our DFT code, r²SCAN+U single point with Bader charges (12 atoms, 900 k-points, spin-polarised): 1.7 min on 16 vCPUs (Intel Xeon)."]}}